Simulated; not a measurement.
{"formula": "Sr2La2MgRu3O12", "space_group": "P2_1/c", "property": "Bader charges", "method": {"name": "r²SCAN, with Bader's analysis of the density", "program": "our DFT code", "known_error": "In our tests on over 100 crystals, our DFT code's and VASP's mean charges of an element differed by 0.01 e in the median, and by about 0.3 e at most, in perchlorates, where our DFT code's match a calculation with all the electrons."}, "notes": ["Sites are numbered by element in the order of the structure's list, and are given only where an element's atoms differ by 0.05 e or more.", "A Bader charge is not an oxidation state: in a salt it's usually smaller, and in an alloy it also counts how the atoms share the space.", "Our own script averages the atoms' charges, and gives any maximum of the density on a bond between two like atoms of a non-metal or metalloid to those atoms.", "Electrons between the atoms, as in an electride, count as an atom's unless the density has a maximum there.", "The remaining notes are on the crystal's structure and ground state.", "Without a U, r²SCAN can turn an insulating oxide or halide with moments into a metal.", "r²SCAN can give a metal moments that are too large, or that the real one lacks, and can choose the wrong order."], "caution": "The crystal's structure or ground state is in some doubt; see the notes after the results.", "values": {"mean_charges_e": {"Sr": 1.63, "La": 2.14, "Mg": 1.75, "Ru": 1.82, "O": -1.23}, "charges_of_unlike_sites_e": {"O1": -1.48, "O2": -1.26, "O3": -1.17, "O4": -1.14, "O5": -1.17, "O6": -1.16}, "mean_basin_volumes_Å3": {"Sr": 15.2, "La": 17.6, "Mg": 4.3, "Ru": 10.5, "O": 11.9}}, "structure": {"cell": {"a": 15.864, "b": 5.547, "c": 5.557, "beta": 90.22}, "sites": [["Sr", "4e", 0.3764, 0.0043, 0.4706], ["La", "4e", 0.1163, 0.5076, 0.0321], ["Mg", "2a", 0, 0, 0], ["Ru", "2b", 0.5, 0, 0], ["Ru", "4e", 0.2517, 0.0046, 0.9974], ["O", "4e", 0.0154, 0.7009, 0.7999], ["O", "4e", 0.1301, 0.0662, 0.9871], ["O", "4e", 0.2303, 0.7163, 0.7813], ["O", "4e", 0.2674, 0.2154, 0.7141], ["O", "4e", 0.3767, 0.5598, 0.5051], ["O", "4e", 0.4841, 0.2196, 0.7196]], "relaxed_in": "r²SCAN", "starting_structure": "a calculated one from the Alexandria database"}, "ground_state": {"method": "r²SCAN", "program": "our DFT code", "energy_above_hull_meV_per_atom": 20, "magnetic_order": "ferromagnetic", "kind_of_order_is_decided_in_this_method": false}, "notes_on_the_results": {"notes": ["The remaining notes are on the crystal's structure and ground state.", "Another structure of this formula, one from the Materials Project in space group P1, lies 16 meV per atom below the crystal.", "The magnetic order is undecided, since the lowest states are too close to rank with confidence.", "The ground state leaves out spin–orbit coupling, which is strong on Ru, and can change or remove the moments, and with them the order and any gap."]}, "run_times": {"this_property": ["Our DFT code, r²SCAN single point with Bader charges (40 atoms, 196 k-points, spin-polarised): 3.3 min on 16 vCPUs (Intel Xeon)."]}}